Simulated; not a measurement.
{"molecule": "PHBr", "what": "The cross section and rate for the ionisation of bromohydridophosphorus by electrons, with its polarisability, in the gas", "formula": "HBrP", "about": "Each species is calculated as one molecule in vacuum, in its lowest form found. Molecules are chosen to fill series, and some have never been made.", "series": ["The ions of MHBr, in the gas", "The ions of PBrX, in the gas", "The ions of PHX, in the gas", "The ions of PHₙBr, in the gas", "The ions of PH₂₋ₙBrₙ, in the gas", "The ions of PHBrₙ, in the gas"], "method": {"structure": "The lowest form found of the neutral, a doublet, from starts that the learned potential OrbMol-v2 proposed. It was relaxed in ωB97X-D3(BJ), in PySCF.", "cross_section": "The binary-encounter-Bethe (BEB) model of Kim and Rudd (Phys. Rev. A 50, 3954), a formula with no fitted constant, on the binding and kinetic energies of Hartree–Fock orbitals from PySCF 2.15.1. Those are in def2-TZVP. The level with the largest share (91%) of the orbital that ωB97X-D3(BJ)'s ion lacks is moved to ωB97M-V's vertical ionisation energy, as is any that lies above that, and the others keep Hartree–Fock's energies, which are often too deep. The rates depend strongly on those levels, so they're rougher than the peak. It's the total over all the ions that a collision gives, but leaves out excitation followed by autoionisation. Orbitals of like energies are listed together. Atoms beyond Ne have that basis uncontracted, and SBKJC core potentials, after Huo and Kim (Chem. Phys. Lett. 319, 576). Ionisation from those cores is left out.", "on_G₀W₀'s_levels": "The same sum, on ωB97X-D3(BJ)'s orbitals in that basis, with their binding energies from PySCF's G₀W₀ (density-fitted, by analytic continuation), and with no level moved. Each estimates a band of the photoelectron spectrum, without spin–orbit coupling, though beyond about 20 eV a real band often breaks up into satellites. Levels that DFT puts deeper than 40 eV only keep DFT's energies, and are marked so. A level's make-up is Löwdin's, in the free atoms' orbitals. Each spin has levels of its own, which only roughly stand for the ion's multiplets.", "dipole_and_polarisability": "ωB97M-V without its VV10 term, in PySCF, with all electrons in x2c-TZVPPall and diffuse functions. The polarisability is the electronic part alone, from the dipole in small static fields."}, "checks_against_measurements": ["On 13 measured peak cross sections of main-group molecules (etchants, CO2 and halides of Si, Ga, Ge and Sn), BEB on Hartree–Fock's levels is off by a mean of 1.54 Å² (20.6%), and it misses the limits that were set beforehand (20% in values, 50% in their differences, and 85% of those with the right sign). Its mean signed error is -9.8%, and its largest is 3.71 Å². Its differences between related molecules are 38% off, and 10 of the 11 that are clearly not zero have the right sign. On those 13, BEB on G₀W₀'s levels is off by 22.7%, and misses the limits too. On 7 more (alcohols, oxides of nitrogen and C2H2), which are too few to judge, the two are off by 12.5% and 20.6%, or 16.1% and 19.5% with a rough value for SiMe4.", "The rates, and the cross sections away from the peak, aren't checked.", "On 240 measured photoelectron bands up to 20 eV, of 50 small closed-shell molecules with no metal (matched in order), G₀W₀ is off by a mean of 0.24 eV (1.6%) and at most 1.0 eV, which passes the limit of 3% that was set beforehand. On 58 measured first bands of closed shells, many with heavy atoms, G₀W₀ is off by a mean of 0.15 eV (1.3%) and at most 0.5 eV, which passes the limit of 3% that was set beforehand. Radicals' aren't checked.", "On 16 measured polarisabilities (of hydrides, halides, three metallocenes and OsO4), ωB97M-V is off by a mean of 0.31 Å³ (3.6%), which passes the limit of 6% that was set beforehand, as do its trends. It had no case like this one, so this counts as unchecked."], "vertical_ionisation_energy_eV": {"ωB97M-V": 8.96, "PBE0-D3(BJ)": 9.14, "r²SCAN-D4": 9.17, "B2GP-PLYP-D3(BJ)": 8.99, "CCSD(T)": 8.97}, "Hartree–Fock_orbitals_[binding_eV,kinetic_eV,electrons]": [[9.8, 18.1, 1, "moved to the ionisation energy"], [10.6, 18.0, 1], [10.9, 18.7, 1], [11.7, 16.9, 1], [12.4, 16.6, 1], [12.7, 16.8, 1], [13.1, 15.6, 1], [14.6, 16.7, 2], [20.8, 12.3, 1], [22.6, 12.2, 1], [28.8, 12.1, 2]], "BEB_cross_section_Å²": {"10 eV": 0.124, "12 eV": 0.561, "15 eV": 1.85, "20 eV": 3.94, "30 eV": 6.4, "50 eV": 7.97, "70 eV": 7.99, "100 eV": 7.41, "200 eV": 5.47, "500 eV": 3.03, "1000 eV": 1.79}, "its_peak": {"eV": 60, "Å²": 8.07}, "BEB_rate_coefficient_for_Maxwellian_electrons_m³_per_s": {"kT = 2 eV": {"value": 3.2e-16, "with_the_methods'_highest_and_lowest_ionisation_energies": [3e-16, 3.2e-16]}, "kT = 3 eV": {"value": 2.4e-15, "with_the_methods'_highest_and_lowest_ionisation_energies": [2.3e-15, 2.4e-15]}, "kT = 5 eV": {"value": 1.4e-14, "with_the_methods'_highest_and_lowest_ionisation_energies": [1.4e-14, 1.4e-14]}, "kT = 10 eV": {"value": 6.6e-14, "with_the_methods'_highest_and_lowest_ionisation_energies": [6.6e-14, 6.6e-14]}}, "on_G₀W₀'s_levels": {"G₀W₀_levels_[binding_eV,kinetic_eV,electrons,make-up]": [[9.2, 17.8, 1, "71% P 3p, 28% Br 4p"], [10.4, 18.5, 1, "56% Br 4p, 24% P 3p"], [10.7, 18.9, 1, "64% Br 4p"], [11.4, 16.8, 1, "89% Br 4p"], [12.2, 16.3, 2, "65% Br 4p, 29% P 3p"], [12.4, 16.6, 1, "54% Br 4p, 33% P 3p"], [14.0, 16.9, 2, "38% Br 4p, 35% P 3p"], [19.2, 12.3, 1, "53% P 3s, 21% H 1s"], [20.0, 12.2, 1, "57% P 3s"], [25.1, 12.4, 2, "79% Br 4s"]], "BEB_cross_section_Å²": {"10 eV": 0.094, "12 eV": 0.583, "15 eV": 2.06, "20 eV": 4.25, "30 eV": 6.92, "50 eV": 8.53, "70 eV": 8.51, "100 eV": 7.85, "200 eV": 5.76, "500 eV": 3.18, "1000 eV": 1.88}, "its_peak": {"eV": 58, "Å²": 8.61}, "BEB_rate_coefficient_for_Maxwellian_electrons_m³_per_s": {"kT = 2 eV": 3.4e-16, "kT = 3 eV": 2.6e-15, "kT = 5 eV": 1.5e-14, "kT = 10 eV": 7.2e-14}, "agreement": "Its first level, at 9.16 eV, is 2% above ωB97M-V's vertical ionisation energy without its spin–orbit shift. Its peak is 7% above that on Hartree–Fock's levels, and its rate at kT = 3 eV is 7% above theirs."}, "in_ωB97M-V": {"dipole_moment_D": 0.9, "mean_polarisability_Å³": 7.43}, "atoms_in_ωB97X-D3(BJ)_Å": "P 0.000 0.000 0.000; H 0.125 -1.302 0.553; Br 2.153 0.420 0.023", "run_times": ["ωB97X-D3(BJ) relaxations of a neutral species, with its vibrations, and its single points in four functionals and with spin–orbit coupling, and its ions at that structure, its Hartree–Fock orbitals and its dipole in small fields, in PySCF (3 atoms): 98 s on 4 vCPUs (AMD EPYC).", "ωB97X-D3(BJ) single points of a neutral and its cation, with the neutral's Hartree–Fock orbitals and G0W0 levels, in PySCF (3 atoms): 19 s on 4 vCPUs (AMD EPYC)."]}